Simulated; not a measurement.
{"formula": "LaInSe2", "space_group": "Amm2", "property": "refractive index and optical absorption", "method": {"name": "r²SCAN+rVV10 by independent particles, moved to HSE06's gap, without excitons, local fields, phonons or spin–orbit coupling", "program": "dft", "known_error": "In our tests on 54 crystals with direct gaps over 1.2 eV, it missed the refractive index measured below the gap by 3% on average, while Abbe numbers were about a quarter too high, and absorption near the edge was often only half the measured."}, "notes": ["r²SCAN+rVV10 misplaces the f levels of La, so the transitions from or to them are unreliable.", "Coordinates of k are in the reciprocal axes of the conventional cell."], "caution": "The crystal's structure or ground state is in some doubt; see the notes after the results.", "values": {"refractive_index_at_long_wavelengths": 3.81, "electronic_permittivity": 14.5, "refractive_index_at_589_nm": 4.09, "refractive_index_at_589_nm_by_polarisation": {"along a": 3.77, "along b": 4.42, "along c": 4.42}, "birefringence_at_long_wavelengths": 0.968, "birefringence_at_589_nm": 0.655, "abbe_number": null, "onset_of_direct_absorption_at_1_per_μm_eV": 0.79, "onset_above_band_gap_eV": 0.47, "onset_of_direct_absorption_at_10_per_μm_eV": 1.28, "direct_absorption_at_589_nm_per_μm": 50, "efficiency_of_an_ideal_solar_cell_0.5_μm_thick_by_direct_absorption_percent": 4.4}, "structure": {"cell": {"a": 4.424, "b": 4.167, "c": 11.365}, "sites": [["La", "2a", 0, 0, 0], ["In", "2b", 0.5, 0, 0.2112], ["Se", "2a", 0, 0, 0.7139], ["Se", "2b", 0.5, 0, 0.4428]], "relaxed_in": "r²SCAN+rVV10", "starting_structure": "a calculated one from the Alexandria database"}, "ground_state": {"method": "r²SCAN+rVV10", "program": "dft", "energy_above_hull_meV_per_atom": 22, "magnetic_order": "none"}, "notes_on_the_results": {"notes": ["Every transition is moved up by 0.16 eV, which makes the least direct gap 0.76 eV, as in HSE06. The band gap in HSE06 is 0.32 eV, and without phonons nothing is absorbed between the two.", "The transition across r²SCAN+rVV10's least direct gap, at a point near k = (0.5, 0, 0.56), is allowed: its Kane energy 2|p|²/m is 1.45 eV, as a mean over polarisations (4.4 along a, 0.00 along b and 0.00 along c).", "Some polarisation reaches 1 per μm at 0.76 eV, and at 1.48 eV all of them do, a spread of 0.72 eV. By axis, it is first reached at 0.76 eV along a, 1.10 eV along b and 1.48 eV along c.", "Up to 8 eV, the mean ε₂, smoothed, has peaks of 19 at 2.1 eV and 12 at 4.3 eV.", "Light of 589 nm lies above the direct gap, so the index there is the real part of a complex one, which we haven't tested and which can change fast with the wavelength. The mean index doesn't rise from 656 nm to 486, where it is 4.69 and 2.77, so it has no Abbe number.", "Sunlight (AM1.5G) offers 68.8 mA/cm² above the band gap of 0.32 eV, of which a film 500 nm thick on a mirror, with no reflection at its front, absorbs 55.0 by direct transitions. With only the radiative loss of a perfect absorber with that gap, a film's efficiency would be 4.4%.", "The onsets share the error of HSE06's gap. In our tests on 27 semiconductors to which it gave under 1 eV, HSE06 missed the measured gap by 0.2 eV on average.", "The remaining notes are on the crystal's structure and ground state.", "In r²SCAN+rVV10, a gap as narrow as this crystal's is often half the real one, or less."]}, "run_times": {"this_property": ["HSE06 single point with band energies, 3 runs (4 atoms, 144 k-points): from 19 s (bands at 8 k-points) to 25 s (bands at 9 k-points) on 16 vCPUs (AMD EPYC), summing to 65 s.", "r²SCAN+rVV10 single point with independent-particle optics, 2 runs (4 atoms, 324 k-points): 24 s (1 k-point for the optics, 19 empty bands) and 4.1 min (32 empty bands) on 4 vCPUs (AMD EPYC).", "Together these used 35 vCPU-minutes."]}}